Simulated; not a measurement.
{"formula": "Cs2HfTe3O12", "space_group": "R-3m", "property": "relaxed structure and formation energy", "method": {"name": "r²SCAN", "program": "our DFT code", "known_error": "On oxides and halides in our tests, it missed measured formation enthalpies by 0.07 eV per atom and volumes by 1% on average. Its competing phases and elements may have used any of our builds. Put on one zero, their energies agreed within 0.13 meV per atom in nine of ten, but about one magnetic run in fifty ended in another state."}, "notes": ["A learned potential took the relaxation's first steps, and DFT finished it. No distortion of lower symmetry was looked for, except any that an order of spins or orbitals brings, so the crystal may be unstable against one.", "The values with spin–orbit coupling rest on a further run, with no atom moved. All the others leave it out. In our tests on six compounds, our DFT code and VASP differed by 0.01 eV per atom on average in the coupling's effect on the formation energy.", "The hull is built from a list of measured and predicted phases of these elements, in the same method. Most of those were relaxed by a learned potential and then loosely by DFT, which in a few left the potential's cell as it was.", "In our tests the cohesive energies of 22 transition metals missed by 0.4 eV per atom on average, and a compound carries its elements' errors in proportion.", "A label such as O1 counts that element's sites, in the structure's order.", "The formation energy is relative to bcc Cs, hcp Hf, trigonal Te and O₂ molecules.", "Our list of phases has no other structure of this formula, so none was compared.", "The gap in r²SCAN is typically 20 to 30% too narrow, by our tests."], "structure": {"cell": {"a": 7.255, "c": 18.166}, "sites": [["Cs", "6c", 0, 0, 0.3737], ["Hf", "3a", 0, 0, 0], ["Te", "9d", 0.5, 0, 0.5], ["O", "18h", 0.1304, 0.8696, 0.1882], ["O", "18h", 0.1331, 0.8669, 0.9337]], "relaxed_in": "r²SCAN", "before_relaxation": {"source": "a calculated one from the Alexandria database", "space_group": "R-3m", "cell": {"a": 7.349, "c": 18.315}, "sites": [["Cs", "6c", 0, 0, 0.3729], ["Hf", "3a", 0, 0, 0], ["Te", "9d", 0.5, 0, 0.5], ["O", "18h", 0.1314, 0.8686, 0.1897], ["O", "18h", 0.1322, 0.8678, 0.9343]]}}, "values": {"formation_energy_eV_per_atom": -1.798, "energy_above_hull_meV_per_atom": 0, "cohesive_energy_eV_per_atom": 4.5, "band_gap_eV": 2.34, "gap_is_direct": false, "least_direct_gap_eV": 2.82, "density_g_per_cm3": 6.13, "volume_Å3_per_atom": 15.33, "magnetic_order": "none", "formation_energy_with_spin_orbit_eV_per_atom": -1.785, "band_gap_with_spin_orbit_eV": 2.35, "least_direct_gap_with_spin_orbit_eV": 2.83, "dimensions_of_bonding": 3, "is_polar": false, "nearest_neighbours_Å": {"Te–O": 1.87, "Hf–O": 2.06, "Cs–O": 3.18}, "neighbours": {"Cs": "18 O (6 at 3.18 and 12 at 3.68 to 3.75 Å)", "Hf": "6 O at 2.06 Å [HfO₆ octahedron]", "Te": "6 O (2 at 1.87 and 4 at 1.95 Å) [TeO₆ octahedron, angles 86 to 94°]", "O1": "2 Te at 1.95 Å (137° apart) and 1 Cs at 3.18 Å", "O2": "1 Te at 1.87 Å, 1 Hf at 2.06 Å (Te–O–Hf 139°) and 3 Cs (1 at 3.18 and 2 at 3.68 Å)"}, "lowest_mixture_of_other_formulas": [{"formula": "CsTe2O6", "space_group": "R-3m", "share_of_atoms": 0.667, "formation_energy_eV_per_atom": -1.29, "structure_is_from": "the Materials Project"}, {"formula": "HfO2", "space_group": "P2_1/c", "share_of_atoms": 0.167, "formation_energy_eV_per_atom": -3.802, "structure_is_from": "the Materials Project"}, {"formula": "Cs2TeO4", "space_group": "Pnma", "share_of_atoms": 0.13, "formation_energy_eV_per_atom": -1.53, "structure_is_from": "the Materials Project"}, {"formula": "O2", "space_group": "C2/m", "share_of_atoms": 0.037, "formation_energy_eV_per_atom": -0.028, "structure_is_from": "the Materials Project"}], "energy_above_that_mixture_meV_per_atom": -105}, "notes_on_the_results": {"notes": ["Through its 6 O, Hf shares corners with 6 Te. Through its 6 O, Te shares corners with 2 Hf and 4 Te (Te–O–Te 137°). That count leaves out Cs.", "The relaxed crystal is itself among the listed phases, one from Alexandria.", "No moments survive from a start with parallel spins.", "The band gap is indirect, from a point near k = (0.2, 0, 1.4) to Γ. The least direct gap lies at Γ. Here k is in the reciprocal axes of the conventional cell."]}, "run_times": {"relaxation_and_ground_state": ["Our DFT code, r²SCAN single point, 3 runs (18 atoms): from 7 s (3×3×3 k-mesh) to 11 s (50 k-points, spin-polarised) on 4 vCPUs, summing to 27 s.", "Our DFT code, r²SCAN relaxation (18 atoms, 50 k-points, 6 steps): 20 s on 4 vCPUs (AMD EPYC).", "Our DFT code, r²SCAN single point with band energies, 3 runs (18 atoms, 50 k-points): from 13 s (bands at 33 k-points) to 26 s (bands at 25 k-points) on 4 vCPUs (Intel Xeon), summing to 57 s.", "Our DFT code, r²SCAN+SOC single point with band energies (18 atoms, 3×3×3 k-mesh, bands at 9 k-points): 24 s on 4 vCPUs (AMD EPYC).", "Together these used 8.5 vCPU-minutes."]}}